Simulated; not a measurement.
{"series": "Loss of nPr from MCp2(nPr) as a radical, in the gas", "what_changes": "the central atom, M", "about": "These values are gathered from the members' own records, and the series may have further members that aren't given here. A pair of members is compared in the methods that have both. The methods disagree on it if two put it in opposite orders, each by more than any stated margin, and it's otherwise too close to tell if one is within that margin. Signs are counted likewise. A percentage is null where the mean size is within the margin. Agreement between methods doesn't show that they're right.", "quantities": [{"quantity": "the reaction's enthalpy at 298 K, in kJ/mol", "methods_and_checks": ["Single points, in Gaussian bases, on PBE0-D3(BJ) structures, with shared vibrational and spin–orbit terms. CCSD(T) is in a triple-zeta basis, with MP2's correction to quadruple zeta. A member may never have been made. The check that follows covers only the members that are marked as within it. On 30 measured transition metals' bond enthalpies (nearly all to F, Cl or methyl, and none of them to Zr or Hf), ωB97M-V is off by a mean of 18 kJ/mol (4.8%), and passes the marks that were set beforehand."], "members": [{"member": "ScCp2(nPr)", "ωB97M-V": 249.6, "PBE0-D3(BJ)": 239.0, "r²SCAN-D4": 238.2, "ωB97M(2)": 264.4, "CCSD(T)": 267.0}, {"member": "YCp2(nPr)", "note": "The DFT code warned of YCp2 in CCSD(T) (large singles), so that method's value is less sure.", "ωB97M-V": 291.1, "PBE0-D3(BJ)": 271.4, "r²SCAN-D4": 264.1, "ωB97M(2)": 281.2, "CCSD(T)": 287.0}, {"member": "LaCp2(nPr)", "note": "CCSD(T) is unsure for LaCp2, whose T1 diagnostic is 0.070.", "ωB97M-V": 270.8, "PBE0-D3(BJ)": 247.6, "r²SCAN-D4": 236.1, "ωB97M(2)": 261.8, "CCSD(T)": 268.5}], "agreement": {"margin": 4.0, "all methods": {"on_each_member's_sign": {"agree": 3, "disagree": 0}, "on_each_pair's_order": {"agree": 2, "disagree": 0, "too_close_to_tell": 1}}, "PBE0-D3(BJ) against ωB97M-V": {"on_each_member's_sign": {"agree": 3, "disagree": 0}, "on_each_pair's_order": {"agree": 3, "disagree": 0}, "mean_difference": -17.8, "mean_absolute_difference_as_percent_of_the_mean_size": 6.6, "mean_absolute_difference_in_changes_between_members_as_percent_of_their_mean_size": 30.4}, "r²SCAN-D4 against ωB97M-V": {"on_each_member's_sign": {"agree": 3, "disagree": 0}, "on_each_pair's_order": {"agree": 2, "disagree": 0, "too_close_to_tell": 1}, "mean_difference": -24.4, "mean_absolute_difference_as_percent_of_the_mean_size": 9.0, "mean_absolute_difference_in_changes_between_members_as_percent_of_their_mean_size": 56.1}, "ωB97M(2) against ωB97M-V": {"on_each_member's_sign": {"agree": 3, "disagree": 0}, "on_each_pair's_order": {"agree": 2, "disagree": 0, "too_close_to_tell": 1}, "mean_difference": -1.37, "mean_absolute_difference_as_percent_of_the_mean_size": 4.2, "mean_absolute_difference_in_changes_between_members_as_percent_of_their_mean_size": 59.5}, "CCSD(T) against ωB97M-V": {"on_each_member's_sign": {"agree": 3, "disagree": 0}, "on_each_pair's_order": {"agree": 2, "disagree": 0, "too_close_to_tell": 1}, "mean_difference": 3.67, "mean_absolute_difference_as_percent_of_the_mean_size": 2.9, "mean_absolute_difference_in_changes_between_members_as_percent_of_their_mean_size": 51.8}}}, {"quantity": "the length of the bond that breaks, in Å", "methods_and_checks": ["Relaxed in PBE0-D3(BJ), in the DFT code. On 33 measured gas-phase bond lengths, PBE0-D3(BJ) is off by a mean of 0.009 Å (0.5%), and passes the marks that were set beforehand."], "members": [{"member": "ScCp2(nPr)", "PBE0-D3(BJ)": 2.21}, {"member": "YCp2(nPr)", "PBE0-D3(BJ)": 2.359}, {"member": "LaCp2(nPr)", "PBE0-D3(BJ)": 2.491}]}]}